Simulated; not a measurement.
{"formula": "Cs2ZnGe3Se8", "space_group": "P2_12_12_1", "property": "the band gap in the modified Becke–Johnson potential, a semilocal stand-in for a hybrid", "method": {"name": "the mBJ potential, starting from the crystal as relaxed in r²SCAN+rVV10", "program": "VASP 6.6.1", "run_in": "mBJ", "in_general": "Tran and Blaha's potential (2009) is made for gaps. It is self-consistent on the ground state's structure and magnetic order, without spin–orbit coupling. In our tests against measured gaps, it erred by 0.2 eV without bias for 29 common s–p semiconductors, where r²SCAN was 0.55 too low. mBJ averaged 0.7 too low for wide-gap insulators, 0.4 for empty d shells and 1.3 for copper(I). Open d shells can be far off. VASP gives the potential and its levels, and our own scripts find the band edges.", "caveats": ["The authors of mBJ fitted its two parameters to the measured band gaps of 23 solids, and this crystal may have been among them."]}, "structure": {"cell": {"a": 7.578, "b": 12.493, "c": 17.674}, "sites": [["Cs", "4a", 0.2462, 0.1837, 0.3488], ["Cs", "4a", 0.2475, 0.1213, 0.9472], ["Zn", "4a", 0.0094, 0.9985, 0.6522], ["Ge", "4a", 0.009, 0.5196, 0.3474], ["Ge", "4a", 0.2368, 0.5519, 0.6782], ["Ge", "4a", 0.2373, 0.5622, 0.017], ["Se", "4a", 0.0037, 0.8947, 0.0478], ["Se", "4a", 0.0062, 0.902, 0.2612], ["Se", "4a", 0.0157, 0.115, 0.7647], ["Se", "4a", 0.0201, 0.1176, 0.5406], ["Se", "4a", 0.2374, 0.3662, 0.6422], ["Se", "4a", 0.2406, 0.1282, 0.1505], ["Se", "4a", 0.2402, 0.374, 0.8444], ["Se", "4a", 0.2401, 0.3766, 0.0521]], "relaxed_in": "r²SCAN+rVV10", "starting_structure": "a measured one from the Crystallography Open Database"}, "values": {"band_gap_in_mBJ_in_eV": 2.18, "excess_of_the_least_direct_gap_over_the_band_gap_in_mBJ_in_eV": 0}, "notes_on_the_results": {"notes": ["Band gap in mBJ, by VASP, on the structure that r²SCAN+rVV10 gave: 2.18 eV, direct, at a point near k = (0, 0.17, 0). Here k is in the reciprocal axes of the conventional cell.", "The potential's strength c, which follows from the cell's mean of |∇ρ|/ρ, is 1.27. Becke and Johnson's own potential has c = 1.", "Band gap in r²SCAN+rVV10 itself, by our DFT code in the ground state: 1.71 eV, direct, at a point near k = (0, 0.17, 0)."]}, "run_times": {"this_calculation": ["VASP, mBJ ground state and band-edge search (56 atoms, 8 k-points): 46 min on 60 vCPUs (Intel Xeon)."]}}